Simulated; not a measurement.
{"formula": "C14H20N2O2", "space_group": "P2_1/c", "property": "refractive index and optical absorption", "method": {"name": "r²SCAN+rVV10 by independent particles, moved to HSE06's gap, without excitons, local fields, phonons or spin–orbit coupling", "program": "dft", "known_error": "In our tests on three crystals of molecules or rare-gas atoms the refractive index was 6 to 9% too high, partly because their relaxed cells are denser than the measured ones."}, "notes": ["Local fields, which are strong in a molecule or a molecular ion, would lower the index most along its bonds, and can halve the birefringence, though they hardly changed a carbonate's.", "The onsets rest on HSE06's gap, which is too narrow in such crystals, and leave out excitons, which lower a real edge and so take back much of that error, or reverse it. In our two tests, that gap lay 0.3 and 0.4 eV above the measured edge of absorption.", "Coordinates of k are in the reciprocal axes of the conventional cell.", "The remaining notes are on the crystal's structure and ground state.", "In a crystal of molecules, the gap in r²SCAN+rVV10 was typically 35 to 45% narrower than by G₀W₀ in our tests."], "structure": {"cell": {"a": 6.721, "b": 8.019, "c": 11.122, "beta": 91.86}, "sites": [["C", "4e", 0.0209, -0.0038, 0.1763], ["C", "4e", 0.0766, 0.5075, 0.2035], ["C", "4e", 0.2513, 0.6139, 0.4227], ["C", "4e", 0.3334, 0.0976, 0.515], ["C", "4e", 0.361, 0.6323, 0.3067], ["C", "4e", 0.397, 0.5058, 0.1103], ["C", "4e", 0.4334, 0.1038, 0.4078], ["H", "4e", 0.0135, 0.124, 0.867], ["H", "4e", 0.028, 0.0993, 0.6498], ["H", "4e", 0.0262, 0.6215, 0.1564], ["H", "4e", 0.1821, 0.0071, 0.1891], ["H", "4e", 0.206, 0.1788, 0.5249], ["H", "4e", 0.2866, 0.4924, 0.4644], ["H", "4e", 0.2953, 0.7136, 0.4847], ["H", "4e", 0.3402, 0.7602, 0.2717], ["H", "4e", 0.3796, 0.1909, 0.3396], ["H", "4e", 0.48, 0.1166, 0.1729], ["O", "4e", 0.0421, 0.6264, 0.4025], ["N", "4e", 0.2944, 0.5079, 0.2188]], "relaxed_in": "r²SCAN+rVV10", "starting_structure": "a measured one from the Crystallography Open Database"}, "values": {"refractive_index_at_long_wavelengths": 1.73, "electronic_permittivity": 2.99, "refractive_index_at_589_nm": 1.77, "refractive_index_at_589_nm_by_polarisation": {"along b": 1.7, "at 35° from a": 1.71, "at 33° from c": 1.89}, "birefringence_at_long_wavelengths": 0.154, "birefringence_at_589_nm": 0.183, "abbe_number": 24, "onset_of_direct_absorption_at_1_per_μm_eV": 4.05, "onset_above_band_gap_eV": 0.0, "onset_of_direct_absorption_at_10_per_μm_eV": 4.07, "direct_absorption_at_589_nm_per_μm": 0, "efficiency_of_an_ideal_solar_cell_0.5_μm_thick_by_direct_absorption_percent": 0.0}, "ground_state": {"method": "r²SCAN+rVV10", "program": "dft", "energy_above_hull_meV_per_atom": 185, "magnetic_order": "none"}, "notes_on_the_results": {"notes": ["Every transition is moved up by 0.82 eV, which makes the least direct gap 4.05 eV, as in HSE06. That is also its band gap.", "The transition across r²SCAN+rVV10's least direct gap, at the zone-boundary point k = (0.5, 0, 0), is weak: its Kane energy 2|p|²/m is 0.23 eV, as a mean over polarisations. The first transition at that point whose mean Kane energy is 1 eV or more lies 0.77 eV higher. But absorption is strong just above that gap, so the transition across the least direct gap doesn't describe the edge.", "The polarisations' onsets lie close together: their spread, from where one reaches 1 per μm to where all do, is 0.01 eV.", "Up to 11 eV, the mean ε₂, smoothed by 0.1 eV, has 5 peaks, of which the lowest in energy and the most prominent are 1.6 at 4.2 eV, 4.2 at 4.8 eV, 2.8 at 6.1 eV and 1.9 at 6.7 eV.", "The remaining notes are on the crystal's structure and ground state.", "Its volume ends 5% smaller than in the measured structure from which it began. The calculation leaves out thermal and zero-point expansion."]}, "run_times": {"this_property": ["HSE06 single point with band energies (76 atoms, 12 k-points, bands at 7 k-points): 29 s on 16 vCPUs (AMD EPYC).", "r²SCAN+rVV10 single point with independent-particle optics (76 atoms, 36 k-points, 18-point k-mesh for the optics, 259 bands, k·p interpolation between the k-points): 90 s on 16 vCPUs (Intel Xeon).", "r²SCAN+rVV10 single point with independent-particle optics (76 atoms, 36 k-points, 1 k-point for the optics, 100 empty bands): 28 s on 16 vCPUs (AMD EPYC).", "Together these used 39 vCPU-minutes."]}}